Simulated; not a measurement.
{"formula": "LaOCl", "space_group": "P4/nmm", "property": "band gap under pressure", "method": {"name": "r²SCAN, from cells of slightly less and more volume with the shape and atoms relaxed, at 0 K", "program": "dft", "known_error": "In our tests of r²SCAN on nine mostly stiff crystals without moments, the gap's dE/d ln V was on average 1.0 eV from the measured one and its dE/dP 7 meV per GPa, though a soft crystal's error per GPa can be many times that."}, "notes": ["The remaining notes are on the crystal's structure and ground state.", "The gap in r²SCAN is typically 20 to 30% too narrow, by our tests."], "caution": "Some of these results are doubtful; see the notes after them.", "values": {"gap_slope_with_pressure_meV_per_GPa": null, "gap_slope_with_log_volume_eV": null, "least_direct_gap_slope_with_log_volume_eV": 2.0, "hydrostatic_bulk_modulus_GPa": 75.1}, "structure": {"origin_choice": 2, "cell": {"a": 4.119, "c": 6.947}, "sites": [["La", "2c", 0.25, 0.25, 0.1744], ["O", "2a", 0.75, 0.25, 0], ["Cl", "2c", 0.25, 0.25, 0.6317]], "relaxed_in": "r²SCAN", "starting_structure": "a measured one from the Crystallography Open Database"}, "ground_state": {"method": "r²SCAN", "program": "dft", "energy_above_hull_meV_per_atom": 0, "band_gap_eV": 4.56, "magnetic_order": "none"}, "notes_on_the_results": {"notes": ["With 2% less and more volume (steps of 0.02 in ln V), and the shape and atoms relaxed, the pressure changes by +1.60 and −1.41 GPa, which is a bulk modulus of 75.1 GPa. Each 1% of volume changes a by 0.24% and c by 0.52%.", "The r²SCAN gap changes by −54 meV when squeezed and by +42 meV when stretched. Those make no single slope, as the top of the valence bands moves to another k-point when stretched. The squeezed side alone gives a dE/d ln V of 2.69 eV and the stretched side 2.08, and neither counts as a result.", "The least direct gap changes by −42 meV when squeezed and by +38 meV when stretched, so its dE/d ln V is 2.00 eV and its dE/dP is −26.6 meV per GPa."]}, "run_times": {"this_property": ["r²SCAN relaxation in a fixed cell, 7 runs (6 atoms, 384 k-points): from 10 s (1 step) to 17 s (4 steps) on 4 vCPUs (AMD EPYC), summing to 90 s.", "r²SCAN single point with band energies, 3 runs (6 atoms, 72 k-points, bands at 43 k-points): 6 to 8 s each on 4 vCPUs (AMD EPYC), summing to 22 s.", "Together these used 7.5 vCPU-minutes."]}}